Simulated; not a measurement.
{"formula": "Sr3AsBrCl2", "space_group": "P4/mmm", "property": "orbital make-up of the electronic states", "method": {"name": "r²SCAN+rVV10, with Löwdin's projections of the states", "program": "our DFT code", "known_error": "In our tests on 61 crystals, our DFT code and VASP agreed within 0.05 eV on a centre and 1 point on a share nine times in ten, but another choice of orbitals often changes a share by 10 to 60% of itself, and typically moves a centre by 0.1 eV, or by 0.3 for an early metal's d and 0.7 for a metal's p."}, "notes": ["Our DFT code projects the states on free atoms' orbitals, made orthogonal by Löwdin's method, and our own script averages over energy, so counts and shares are approximate.", "A shell's centre is the mean energy of the middle 80% of its filled states, over all its element's atoms, and its marks are the means around their 10% and 90% points. Its count includes its share of the bonds, so a formally empty shell has one too.", "Energies are from the valence-band top, and states are counted down to −17 eV. A shell may have gaps between its marks, so its centre is a mean and needn't be a level. Weight in a distant band can pull a mark far out, and the centre too.", "The shares of the highest filled and the lowest empty state are means over any states that are degenerate with them. Those within 0.3 eV can differ, since a flatter band nearby can outweigh that state.", "The rest of the states lies in shells that aren't named, such as most elements' outer s, or in no orbital, as between the atoms. Most metals' empty p shells aren't projected on, so their neighbours' counts and shares take in part of that weight.", "The empty d shell of Sr is projected on for the shares, and not for the counts.", "The d shell of Sr is wide enough to take in part of the neighbours' states, so its weight in the filled states can be too high.", "These states are calculated without spin–orbit coupling, which would split Br 4p.", "The remaining notes are on the crystal's structure and ground state.", "The gap in r²SCAN+rVV10 is typically 20 to 30% too narrow, by our tests."], "values": {"filled_shells": {"As 4s": {"electrons_per_atom": 1.8, "centre_eV": -9.02, "lower_mark_eV": -9.2, "upper_mark_eV": -8.8}, "As 4p": {"electrons_per_atom": 5.1, "centre_eV": -0.93, "lower_mark_eV": -1.4, "upper_mark_eV": -0.4}, "Br 4p": {"electrons_per_atom": 5.8, "centre_eV": -4.13, "lower_mark_eV": -4.7, "upper_mark_eV": -3.5}, "Cl 3p": {"electrons_per_atom": 5.8, "centre_eV": -4.41, "lower_mark_eV": -4.9, "upper_mark_eV": -3.7}}, "shares_within_0.3_eV_of_the_valence_band_top_percent": {"As 4p": 84, "Sr 4d": 9, "Cl 3p": 1, "Br 4p": 1, "the rest": 5}, "shares_within_0.3_eV_of_the_conduction_band_bottom_percent": {"Sr 4d": 95, "As 4p": 1, "the rest": 3}, "shares_of_the_highest_filled_state_percent": {"As 4p": 94, "Cl 3p": 2, "the rest": 4}, "shares_of_the_lowest_empty_state_percent": {"Sr 4d": 98, "the rest": 2}}, "structure": {"cell": {"a": 6.149, "c": 6.033}, "sites": [["Sr", "1a", 0, 0, 0], ["Sr", "2e", 0, 0.5, 0.5], ["As", "1b", 0, 0, 0.5], ["Br", "1d", 0.5, 0.5, 0.5], ["Cl", "2f", 0, 0.5, 0]], "relaxed_in": "r²SCAN+rVV10", "starting_structure": "a calculated one from the Open Quantum Materials Database"}, "ground_state": {"method": "r²SCAN+rVV10", "program": "our DFT code", "energy_above_hull_meV_per_atom": 22, "magnetic_order": "none"}, "run_times": {"this_property": ["Our DFT code, r²SCAN+rVV10 single point with density of states, 2 runs (7 atoms, 4×4×4 k-mesh, 9×9×9 k-mesh for the density of states): 14 to 17 s each on 16 vCPUs (Intel Xeon).", "Of these, the runs added for the analysis of the shells (methods run: r²SCAN+rVV10) used 3.7 vCPU-minutes.", "Of these, the runs added for the analysis of the band edges (methods run: r²SCAN+rVV10) used 4.5 vCPU-minutes.", "A calculation may also rest on runs that weren't added for it."]}}